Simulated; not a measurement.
{"formula": "Zr2Ga", "space_group": "I4/mcm", "property": "relaxed structure and ground state", "method": {"name": "vdW-DF3-opt2", "program": "VASP 6.6.1", "in_general": "The crystal is relaxed with density functional theory in VASP, a plane-wave PAW code, using vdW-DF3-opt2, a nonlocal van der Waals functional, with spin. DFT starts from a learned potential's guess (PET-MAD or PET-OMat) where that lies near the starting structure, and from the starting structure too where the guess goes far. A few collinear magnetic orders are tried wherever a moment survives, and the relaxation keeps the starting symmetry unless such an order lowers it. All this is at 0 K, for perfectly ordered crystals, without zero-point energy, spin–orbit coupling or a Hubbard U. VASP gives the energies, forces and stresses, and our own optimiser moves the atoms and the cell, with the stress corrected for the finite cutoff."}, "structure": {"cell": {"a": 6.663, "c": 5.411}, "sites": [["Zr", "8h", 0.1531, 0.6531, 0], ["Ga", "4a", 0, 0, 0.25]], "relaxed_in": "vdW-DF3-opt2", "starting_structure": "a measured one from the Crystallography Open Database", "before_relaxation": {"space_group": "I4/mcm", "cell": {"a": 6.708, "c": 5.437}, "sites": [["Zr", "8h", 0.1543, 0.6543, 0], ["Ga", "4a", 0, 0, 0.25]]}}, "values": {"volume_Å3_per_atom": 20.02, "density_g_per_cm3": 6.97, "formation_energy_eV_per_atom": -0.482, "band_gap_eV": 0.0, "magnetic_order": "none"}, "measured": ["Measured at an unlisted temperature: a = 6.708 Å and c = 5.437 Å (Havinga et al., Journal of the Less-Common Metals 27, 169, 1972; COD 1524521). The relaxed volume is 1.8% smaller. In the measured cell, the relaxed fractional coordinates put every atom within 0.02 Å of its measured place."], "notes_on_the_results": {"notes": ["Relaxed Zr₂Ga: space group I4/mcm, 6 atoms in the primitive cell, 20.02 Å³ per atom, 6.97 g/cm³", "Neighbours: Zr has 4 Ga at 2.87 Å and 11 Zr (1 at 2.88 and 10 at 3.26 to 3.57 Å). Ga has 2 Ga at 2.71 Å and 8 Zr at 2.87 Å.", "Formation energy: −0.482 eV per atom, from hcp Zr (space group P6_3/mmc) and α-Ga (space group Cmce).", "Magnetism: no moments. No lower state came from starting with parallel spins.", "Band gap (vdW-DF3-opt2): none, so it is a metal. The density of states at the Fermi level, averaged over about 0.1 eV, is 0.96 per eV per atom."]}, "run_times": {"this_calculation": ["VASP, vdW-DF3-opt2 single point, 4 runs (6 atoms): from 30 s (45 k-points, spin-polarised, light settings) to 49 s (192 k-points, spin-polarised, light settings) on 16 vCPUs, summing to 2.5 min.", "The learned potential PET-OMat, finite-difference Hessian to precondition DFT's relaxation (6 atoms): 10 s on 4 vCPUs (AMD EPYC).", "VASP, vdW-DF3-opt2 relaxation (6 atoms, 192 k-points, 5 steps): 2.6 min on 16 vCPUs (AMD EPYC).", "VASP, vdW-DF3-opt2 single point with band energies (6 atoms, 360 k-points, bands at 94 k-points): 70 s on 16 vCPUs (AMD EPYC).", "Together these used 1.7 vCPU-hours."]}}